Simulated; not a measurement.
{"property": "XPS core-level shifts at a defect", "host": "germanium", "formula": "Ge", "space_group": "Fd-3m", "defect": "Rh on a site of Ge", "symbol": "Rh_Ge(+1)", "charge": 1, "series": ["Core-level shifts of the host's atoms around a guest on a site of Ge in germanium"], "method": "Every value is calculated by DFT, and not measured, in the plane-wave PAW program VASP 6.6.1. The cell has 216 sites, on the measured lattice (at 298 K, doi:10.1107/S0021889875010965), with one mean-value k-point, a cutoff of 410 eV, a finer grid for the density than usual and the PAW files Ge_GW and Rh_pv. The Ge that gets a hole has Ge_d_GW instead, whose d shell is in the valence, both with the hole and without, but not in the relaxation or the table of atoms. The start is the lowest state of this charge in an earlier search of many sites, shapes and spins, in r²SCAN and HSE06. Its relaxation is in the meta-GGA r²SCAN, as a closed shell. That state's bonds, charges and core levels are used to choose at most three atoms, within 5.5 Å of the defect. On that structure, r²SCAN, the screened hybrid HSE06 and the GGA PBEsol give each one's binding energy as the difference of two total energies (ΔSCF), without and with a whole core hole. Its electron leaves the cell, the valence electrons relax, and the atoms and the other core electrons are held. The hole has no spin, and there is no spin–orbit coupling. Such an energy holds a constant of the PAW file, so only its shift is given, from a reference in the same supercell. Our own code aligns each cell with the perfect one by its far atoms' core levels, and takes out the potential of a charged defect's images, as Kumagai and Oba's point charges (Phys. Rev. B 89, 195205) in the crystal's calculated static permittivity. Bader charges are from critic2, with the smooth valence density summed in the whole density's basins, so they can differ from all-electron ones. The warm-ups start from neutral atoms' density, which in a charged cell draws a harmless warning from VASP's mixer (BRMIX).", "definitions": "A positive shift is to a higher binding energy. It's that between two peaks of one sample, with one Fermi level, in the limit of few defects. A defect that moves the Fermi level also moves all the peaks together, which isn't counted. A charged defect's own potential is counted, with no screening by free carriers or by a nearby defect of the other sign. The initial-state part is from the Kohn–Sham core level in the ground state, and the screening part is the rest, which is negative where the electrons screen the hole better than at the reference. The final state is the one that an SCF with a closed shell reached, and there are no satellites, widths or intensities. Few atoms lie beside a dilute defect, so a shift doesn't show that its peak could be seen. A small v is a vacancy.", "lab_check": "This method missed its lab check, whose mark was a mean miss of 25%. On 36 shifts of a host's atom with one or two known bonds changed, r²SCAN's mean miss was 0.63 eV, or 56% of the measured shifts' mean size (59% in HSE06 and 52% in PBEsol). Of the 34 that were measured at 0.3 eV or more, it gave 33 the right sign and 1 almost no shift, but it gave the smaller shift of Si–H in silicon the wrong sign. All are lines of O, C, Si, Ge or As, so no metal's line was checked, and none was measured at a lone defect in a bulk crystal. They are of the same bond at a surface, at an interface or in a film, where its strain, screening and charge differ. Our shift was too large in 13 of the 14 where our defect was charged (mostly O–H), and too small in 15 of the 22 where it was neutral. On 6 shifts between two forms of a guest, mostly in heavily doped or implanted samples, r²SCAN's mean miss was 2.55 eV (89%), with every sign right. Most of that miss is from two shifts in SiO₂ between forms of opposite charge, which it made about 2.5 times too large.", "known_error": "In our tests in r²SCAN, a cell about twice as large moved 35 shifts at 16 charged defects by a mean 0.02 eV (1.5% of their mean size) and at most 0.08, and 12 shifts at 6 neutral ones by a mean 0.04 eV (6%) and at most 0.15, at a deep defect in silicon. A cutoff of 600 eV with harder PAW files for the light elements moved 20 shifts by a mean 0.01 eV (0.7%). Like atoms' core levels in the perfect cells differ by up to 0.04 eV, and mostly by under 0.01, so a shift of under 0.1 eV means little. Searching 47 defects again, with three times the random moves, found a state that was over 0.1 eV lower at 5 of their 154 stable charges (3%), all in oxides.", "notes": ["With one k-point, atoms that should be alike beside a deep defect in silicon can differ in their places and shifts, and the most shifted of them is the one given. This host's narrow gap probably gives it the same error."], "lines": [{"line": "Rh 3d", "atom": "Rh1", "which": "the defect's own Rh", "neighbours_in_r²SCAN": "4 Ge at 2.37 to 2.38 Å", "Bader_charge_in_r²SCAN_e": -0.49, "against": "the line of Rh_Ge(-1) in the same crystal", "no_value": {"r²SCAN": "With the core hole, the far atoms feel about half of the usual charge or less, by a rough test of ours. So unless a filled defect level is only polarised, the valence band may have given the defect much of an electron, leaving a hole spread over the cell, whose energy this cell can't give."}}, {"line": "Ge 2p", "atom": "Ge2", "which": "the Ge whose bonds the defect changes most, or one of several such, which is on or near a site of its own, 2.4 Å from the nearest part of the defect", "neighbours_in_r²SCAN": "1 Rh at 2.37 Å and 3 Ge at 2.48 Å", "Bader_charge_in_r²SCAN_e": 0.14, "against": "the line of Ge in the perfect crystal", "note": "With the hole the lowest empty level lies only 0.05 eV in r²SCAN above the highest filled one, at this k-point. So some charge may have fallen towards that hole, or another final state may lie close by, and this shift is less sure.", "shift_eV": {"r²SCAN": 0.07, "HSE06": 0.14}, "no_value": {"PBEsol": "With the core hole, a level was partly filled."}, "agreement_between_methods": "The two methods don't settle the sign, as at least one is within 0.1 eV of zero. They span 0.07 eV, or 67% of their mean size.", "parts_in_r²SCAN_eV": {"initial_state": 0.14, "screening": -0.07}, "alignment_and_images_included_in_r²SCAN_eV": 0.12, "reference_sites_in_r²SCAN": [{"neighbours": "4 Ge at 2.45 Å", "Bader_charge_e": 0.0}]}], "structure_in_r²SCAN": {"shape": "One Rh lies on a 4-fold site of Ge, with 4 Ge at 2.37 to 2.38 Å.", "largest_force_eV_per_Å": 0.02, "triplet_above_the_closed_shell_at_this_structure_and_k_point_eV": 0.44, "nearest_and_most_shifted_atoms": {"columns": "atom, x, y and z (Å from the defect's middle), Bader charge (e), and initial-state shift (eV; Ge 2p and Rh 3d) from its own site in the perfect crystal, or for one of the defect's own atoms from its reference. The initial-state shifts of Ge are rough here, with the d shell frozen, which has moved them by up to 0.6 eV, or more than their size", "rows": ["Rh1 0.000 0.000 0.000 -0.49 +0.81", "Ge2 -1.370 -1.372 1.367 +0.14 +0.17", "Ge3 1.348 -1.422 -1.351 +0.11 +0.09", "Ge4 -1.422 1.348 -1.352 +0.11 +0.09", "Ge5 1.351 1.350 1.422 +0.11 +0.08", "Ge6 2.790 2.789 0.020 -0.01 +0.15", "Ge7 2.789 -0.022 -2.791 -0.01 +0.15", "Ge8 -0.021 2.788 -2.791 -0.01 +0.15", "Ge9 -0.043 2.798 2.850 +0.00 +0.16", "Ge10 -2.851 2.797 0.041 +0.00 +0.16", "Ge11 2.798 -0.044 2.850 +0.00 +0.16", "Ge12 2.798 -2.852 0.041 +0.00 +0.16", "Ge13 -2.852 -0.044 -2.801 +0.00 +0.16", "Ge14 -0.043 -2.853 -2.801 +0.00 +0.16", "Ge15 -2.835 -0.012 2.834 +0.00 +0.16", "Ge16 -0.011 -2.837 2.834 +0.00 +0.16"]}, "references": {"Rh_Ge(-1)": "One Rh lies on a 4-fold site of Ge, with 4 Ge at 2.33 to 2.36 Å."}, "primitive_cell_Å": ["0.0000 2.8289 -2.8289", "-2.8285 -2.8288 0.0000", "0.0000 2.8289 2.8289"], "supercell_matrix": [[3, 6, 3], [3, 0, 3], [3, 0, -3]], "nearest_image_Å": 17}, "run_times": ["r²SCAN relaxation in VASP, with core levels and a triplet's single point, 2 runs (216 atoms): 1,483 to 1,817 s each on 16 vCPUs (AMD EPYC).", "r²SCAN relaxation of the perfect cell in VASP, with core levels (216 atoms): 403 s on 16 vCPUs (AMD EPYC).", "r²SCAN single point in VASP, and its Bader charges in critic2, 3 runs (216 atoms): 688 to 1,071 s each on 16 vCPUs (AMD EPYC).", "r²SCAN single points without a core hole and with each, in VASP, from a semilocal warm-up, 4 runs (216 atoms): 1,039 to 1,908 s each on 16 vCPUs (AMD EPYC).", "HSE06 single point without a core hole, in VASP, from a semilocal warm-up, 3 runs (216 atoms): 1,335 to 2,029 s each on 16 vCPUs (AMD EPYC, Intel Xeon).", "HSE06 single point with a core hole, in VASP, from a semilocal warm-up, 2 runs (216 atoms): 1,950 to 1,995 s each on 16 vCPUs (AMD EPYC).", "PBEsol single points without a core hole and with each, in VASP, from a semilocal warm-up, 2 runs (216 atoms): 379 to 385 s each on 16 vCPUs (AMD EPYC).", "PBEsol single point without a core hole, in VASP, from a semilocal warm-up (216 atoms): 180 s on 16 vCPUs (AMD EPYC)."]}